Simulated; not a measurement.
{"formula": "VSb2O5", "space_group": "Pnma", "property": "relaxed structure and formation energy", "method": {"name": "r²SCAN+U (U = 1 eV on V)", "program": "dft", "known_error": "On oxides and halides with a U in our tests, it missed measured formation enthalpies by 0.03 eV per atom and volumes by 1% on average. Its competing phases and elements may have used one too. Put on one zero, their energies agreed within 0.13 meV per atom in nine of ten, but about one magnetic run in fifty ended in another state."}, "notes": ["A learned potential took the relaxation's first steps, and DFT finished it. No distortion of lower symmetry was looked for, except any that an order of spins or orbitals brings, so the crystal may be unstable against one.", "The values with spin–orbit coupling rest on a further run, with no atom moved and the spins started along c. All the others leave it out.", "The hull is built from a list of measured and predicted phases of these elements, in the same method. Most of those were relaxed by a learned potential and then loosely by DFT, which in a few left the potential's cell as it was.", "The energies of the metals with a U, and of O₂, F₂ and Cl₂, each have a shift that is fitted to measured formation enthalpies.", "A label such as O1 counts that element's sites, in the structure's order.", "The formation energy is relative to V's fitted energy, rhombohedral Sb and O₂'s fitted energy.", "Its gap is called direct or indirect in the zone of the magnetic cell, which is twice as large as the crystal's primitive cell and folds its bands.", "In our tests on six oxides and oxyhalides of Ti or V with one d electron, the gap in r²SCAN with a U was 0.1 to 0.7 eV too narrow in three, but about 0.8 too wide in the three whose measured gaps are only 0.1 to 0.2 eV.", "r²SCAN+U can choose the wrong magnetic order, or give one to a crystal that really has none.", "A U can give moments to a compound with one d electron that really has none, as it does the metal SrVO₃, and VO₂, whose ions really pair."], "caution": "Some of these results are doubtful; see the notes after them.", "structure": {"cell": {"a": 5.511, "b": 17.935, "c": 4.875}, "sites": [["V", "4c", 0.1723, 0.25, 0.1208], ["Sb", "8d", 0.1777, 0.5891, 0.9678], ["O", "4c", 0.1586, 0.25, 0.7936], ["O", "8d", 0.0763, 0.6787, 0.7426], ["O", "8d", 0.1342, 0.0439, 0.1604]], "relaxed_in": "r²SCAN+U (U = 1 eV on V)", "before_relaxation": {"source": "a measured one from the Crystallography Open Database", "space_group": "Pnma", "cell": {"a": 5.509, "b": 17.916, "c": 4.79}, "sites": [["V", "4c", 0.175, 0.25, 0.1225], ["Sb", "8d", 0.1764, 0.5889, 0.9699], ["O", "4c", 0.1592, 0.25, 0.7866], ["O", "8d", 0.0743, 0.6779, 0.7405], ["O", "8d", 0.134, 0.0431, 0.1612]]}}, "values": {"formation_energy_eV_per_atom": -1.867, "energy_above_hull_meV_per_atom": 15, "band_gap_eV": 2.38, "gap_is_direct": false, "least_direct_gap_eV": 2.49, "density_g_per_cm3": 5.16, "volume_Å3_per_atom": 15.06, "magnetic_order": "antiferromagnetic", "kind_of_order_is_decided_in_this_method": true, "net_moment_μB_per_formula_unit": 0.0, "formation_energy_with_spin_orbit_eV_per_atom": -1.858, "band_gap_with_spin_orbit_eV": 2.37, "dimensions_of_bonding": 3, "is_polar": false, "nearest_neighbours_Å": {"V–O": 1.6, "Sb–O": 1.99}, "neighbours": {"V": "5 O (1 at 1.60, 2 at 1.98 and 2 at 1.99 Å) [VO₅ square pyramid]", "Sb": "4 O (3 at 1.99 to 2.03 and 1 at 2.57 Å) [SbO₃ trigonal pyramid; 1 more O at 2.91 Å]", "O1": "1 V at 1.60 Å", "O2": "2 V at 1.98 and 1.99 Å and 1 Sb at 2.03 Å", "O3": "3 Sb (1 at 1.99, 1 at 2.00 and 1 at 2.57 Å, the nearest two 121° apart)"}, "shortest_distances_of_other_pairs_Å": {"V–V": 3.03, "V–Sb": 3.45, "Sb–Sb": 3.48}, "lowest_mixture_of_other_formulas": [{"formula": "VSbO4", "space_group": "I4_1md", "share_of_atoms": 0.75, "formation_energy_eV_per_atom": -2.094, "structure_is_from": "the Materials Project"}, {"formula": "Sb2O3", "space_group": "Fd-3m", "share_of_atoms": 0.208, "formation_energy_eV_per_atom": -1.495, "structure_is_from": "the Materials Project"}, {"formula": "Sb", "share_of_atoms": 0.042}], "energy_above_that_mixture_meV_per_atom": 15}, "measured": ["Measured at an unlisted temperature: a = 5.509 Å, b = 17.916 Å and c = 4.790 Å (The Canadian Mineralogist 27, 625, 1989; COD 9004207). The relaxed volume is 1.9% larger. In the measured cell, the relaxed fractional coordinates put every atom within 0.04 Å of its measured place.", "Measured: density 5.26 g/cm³ (stibivanite-2O, calculated from X-ray cell).", "Measured: volume 14.77 Å³/atom (diffraction)."], "notes_on_the_results": {"notes": ["Through its 5 O, V shares edges with 2 V, and corners with 4 Sb. Through its 4 O, Sb shares an edge with 1 Sb, and corners with 2 V and 4 Sb (Sb–O–Sb 121 to 127°).", "Another structure of this formula, a measured one (COD 9004154) in space group C2/c, is level with the crystal, and has nearly the same volume.", "The relaxed crystal is itself among the listed phases, one from the Materials Project, and the Materials Project or the COD lists a sample in its space group.", "Occupations of the d shells' natural orbitals, out of 1 for each spin, with U = 1 eV on V: V, majority 0.98, 0.37, 0.31, 0.30, 0.23 and minority 0.32, 0.25, 0.24, 0.22, 0.07.", "The electrons with a U may settle in several states, and this is the lowest that a search found in this cell."]}, "run_times": {"relaxation_and_ground_state": ["The learned potential PET-OMat, first guess at the structure, which DFT may not use (32 atoms): 14 s on 4 vCPUs (AMD EPYC).", "r²SCAN+U single point, 10 runs: from 10 s (32 atoms, 18 k-points, light settings) to 2.2 min (64 atoms, 12 k-points, spin-polarised, light settings) on 4 vCPUs, summing to 7.4 min.", "r²SCAN+U single point, 14 runs (spin-polarised, light settings): from 11 s (32 atoms, 36 k-points) to 30 s (64 atoms, 12 k-points) on 16 vCPUs (AMD EPYC), summing to 4.1 min.", "r²SCAN+U single point (64 atoms, 9 k-points, spin-polarised, light settings): 3 s on one H100 GPU.", "r²SCAN+U search for the lowest filling of the orbitals, 2 runs (9 k-points, spin-polarised, light settings): 2.8 min (32 atoms) and 3.2 min (64 atoms) on 4 vCPUs.", "r²SCAN+U relaxation, 2 runs (32 atoms, 18 k-points, spin-polarised): 2.0 min (11 steps) and 3.7 min (7 steps) on 4 vCPUs (Intel Xeon).", "r²SCAN+U relaxation (32 atoms, 100 k-points, spin-polarised, 2 steps): 88 s on 16 vCPUs (Intel Xeon).", "r²SCAN+U relaxation, 4 runs (spin-polarised): from 4 s (32 atoms, 96 k-points, 2 steps) to 6 s (64 atoms, 12 k-points, 8 steps) on one H100 GPU, summing to 21 s.", "r²SCAN+U single point with band energies, 2 runs (64 atoms, 48 k-points, spin-polarised): 5 s (bands at 15 k-points) and 6 s (bands at 40 k-points) on one H100 GPU.", "r²SCAN+U single point with band energies, 3 runs (64 atoms, spin-polarised): from 40 s (12 k-points, bands at 15 k-points) to 4.4 min (48 k-points, bands at 44 k-points) on 16 vCPUs, summing to 6.2 min.", "r²SCAN+U+SOC single point with band energies (64 atoms, 12 k-points, bands at 15 k-points): 20 min on 32 vCPUs (Intel Xeon).", "Together these used 15 vCPU-hours and 35 s of an H100."]}}